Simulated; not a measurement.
{"formula": "Y3Ir2PdSn3", "space_group": "P-62m", "property": "orbital make-up of the electronic states", "method": {"name": "r²SCAN, with Löwdin's projections of the states", "program": "our DFT code", "known_error": "In our tests on 61 crystals, our DFT code and VASP agreed within 0.05 eV on a centre and 1 point on a share nine times in ten, but another choice of orbitals often changes a share by 10 to 60% of itself, and typically moves a centre by 0.1 eV, or by 0.3 for an early metal's d and 0.7 for a metal's p."}, "notes": ["Our DFT code projects the states on free atoms' orbitals, made orthogonal by Löwdin's method, and our own script averages over energy, so counts and shares are approximate.", "A shell's centre is the mean energy of the middle 80% of its filled states, over all its element's atoms, and its marks are the means around their 10% and 90% points. Its count includes its share of the bonds, so a formally empty shell has one too.", "Energies are from the Fermi level, and states are counted down to −12 eV, or −17 for Y 4d, Sn 5s and Sn 5p. A shell may have gaps between its marks, so its centre is a mean and needn't be a level. Weight in a distant band can pull a mark far out, and the centre too.", "Densities of states are of both spins, and are converged to about 5%, except beside narrow peaks and in dips. Those at the Fermi level are averaged over about 0.1 eV, so beside a steep edge they take in its tail.", "The rest of the states lies in shells that aren't named, such as most elements' outer s, or in no orbital, as between the atoms. Most metals' empty p shells aren't projected on, so their neighbours' counts and shares take in part of that weight.", "The d shell of Y is wide enough to take in part of the neighbours' states, so its weight in the filled states and at the Fermi level can be too high.", "These states are calculated without spin–orbit coupling, which would split Ir 5d and Sn 5p."], "structure": {"cell": {"a": 7.567, "c": 3.848}, "sites": [["Y", "3f", 0.4062, 0, 0], ["Ir", "2d", "1/3", "2/3", 0.5], ["Pd", "1a", 0, 0, 0], ["Sn", "3g", 0.733, 0, 0.5]], "relaxed_in": "r²SCAN", "starting_structure": "a calculated one from the Open Quantum Materials Database"}, "values": {"filled_shells": {"Y 4d": {"electrons_per_atom": 2.1, "centre_eV": -2.63, "lower_mark_eV": -6.4, "upper_mark_eV": -0.5}, "Ir 5d": {"electrons_per_atom": 8.2, "centre_eV": -2.41, "lower_mark_eV": -3.7, "upper_mark_eV": -1.1}, "Pd 4d": {"electrons_per_atom": 9.3, "centre_eV": -3.81, "lower_mark_eV": -5.0, "upper_mark_eV": -2.6}, "Sn 5s": {"electrons_per_atom": 1.3, "centre_eV": -7.99, "lower_mark_eV": -9.4, "upper_mark_eV": -3.5}, "Sn 5p": {"electrons_per_atom": 2.8, "centre_eV": -3.07, "lower_mark_eV": -5.5, "upper_mark_eV": -0.6}}, "states_at_the_fermi_level_per_eV_per_atom": 0.38, "mean_states_per_eV_per_atom_in_ranges_from_the_fermi_level": {"−1.5 to 0 eV": 0.58, "−0.3 to 0 eV": 0.37, "0 to 0.3 eV": 0.38, "0 to 1.5 eV": 0.41}, "shares_at_the_fermi_level_percent": {"Y 4d": 32, "Sn 5p": 26, "Ir 5d": 25, "Pd 4d": 3, "Sn 5s": 2, "the rest": 12}, "states_at_the_fermi_level_per_eV_per_atom_of_its_element": {"Y 4d": 0.37, "Ir 5d": 0.43, "Pd 4d": 0.092, "Sn 5s": 0.018, "Sn 5p": 0.29}}, "ground_state": {"method": "r²SCAN", "program": "our DFT code", "energy_above_hull_meV_per_atom": 21, "magnetic_order": "none"}, "notes_on_the_results": {"notes": ["Within 1.5 eV of the Fermi level the density of states, per eV and atom and averaged over about 0.1 eV, is highest (0.76) at −1.05 eV. Within 1.5 eV of the Fermi level it is lowest (0.33) at +0.80 eV."]}, "run_times": {"this_property": ["Our DFT code, r²SCAN single point with density of states (9 atoms, 324 k-points, 1,700-point k-mesh for the density of states): 26 s on 16 vCPUs (AMD EPYC)."]}}